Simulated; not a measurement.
{"formula": "EuScSi2O7", "space_group": "C2", "property": "refractive index and optical absorption", "method": {"name": "r²SCAN by independent particles, moved to HSE06's gap, without excitons, local fields, phonons or spin–orbit coupling", "program": "dft", "known_error": "We have no test on magnets, and in our tests on 54 other crystals with direct gaps over 1.2 eV, it missed the refractive index measured below the gap by 3% on average."}, "notes": ["Spin–orbit coupling, which is left out, splits a partly filled f shell, and may change the gap and this spectrum markedly.", "The onsets share the error of HSE06's gap. We have no test on trivalent europium, whose empty 4f level may set the gap, and in our tests on three chalcogenides of divalent europium, whose gaps start from 4f levels, HSE06 was 1 to 1.5 eV narrower than the measured gap.", "Coordinates of k are in the reciprocal axes of the conventional cell.", "The remaining notes are on the crystal's structure and ground state.", "r²SCAN puts Eu's filled 4f levels too high, which narrows the gap of a compound of divalent Eu or closes it, and its volume can be 5% too small. It also binds trivalent Eu too weakly, by about 0.6 eV for each Eu atom beyond its usual error, in our test against measurement.", "Beside the open 4f shell of trivalent Ce, Eu or Yb, the gap in r²SCAN usually opens at the 4f levels, and was 4 to 8 times too narrow in our tests on five oxides.", "r²SCAN can choose the wrong magnetic order, or give one to a crystal that really has none."], "caution": "Some of these results are doubtful; see the notes after them.", "structure": {"cell": {"a": 6.797, "b": 8.773, "c": 4.661, "beta": 101.4}, "sites": [["Eu", "2a", 0, 0, 0], ["Sc", "2a", 0, 0.6098, 0], ["Si", "4c", 0.2166, 0.2927, 0.4148], ["O", "2b", 0, 0.2475, 0.5], ["O", "4c", 0.1209, 0.7967, 0.28], ["O", "4c", 0.2058, 0.4515, 0.2315], ["O", "4c", 0.2394, 0.6503, 0.788]], "relaxed_in": "r²SCAN", "starting_structure": "a calculated one from the Alexandria database"}, "values": {"refractive_index_at_long_wavelengths": 1.74, "electronic_permittivity": 3.04, "refractive_index_at_589_nm": 1.77, "refractive_index_at_589_nm_by_polarisation": {"at 21° from c": 1.72, "along b": 1.79, "at 33° from a": 1.81}, "birefringence_at_long_wavelengths": 0.075, "birefringence_at_589_nm": 0.087, "abbe_number": 29, "onset_of_direct_absorption_at_1_per_μm_eV": 3.45, "onset_above_band_gap_eV": 0.0, "onset_of_direct_absorption_at_10_per_μm_eV": 3.47, "direct_absorption_at_589_nm_per_μm": 0, "efficiency_of_an_ideal_solar_cell_0.5_μm_thick_by_direct_absorption_percent": 1.4}, "ground_state": {"method": "r²SCAN", "program": "dft", "energy_above_hull_meV_per_atom": 8, "magnetic_order": "ferromagnetic", "kind_of_order_is_decided_in_this_method": false}, "notes_on_the_results": {"notes": ["Every transition is moved up by 2.75 eV, which makes the least direct gap 3.45 eV, as in HSE06. That is also its band gap.", "The transition across r²SCAN's least direct gap, at a point near k = (0.02, 0, 0.31), is forbidden or nearly so: its Kane energy 2|p|²/m is under 0.01 eV. No transition at that point up to 3.0 eV higher has a mean Kane energy of 1 eV. But absorption is strong just above that gap, so the transition across the least direct gap doesn't describe the edge.", "Up to 10 eV, the mean ε₂, smoothed by 0.1 eV, has peaks of 0.89 at 3.6 eV, 0.83 at 4.2 eV and 2.1 at 9.0 eV.", "The shift exceeds the gap that it corrects, so the strength of the absorption near the edge is uncertain. Where that absorption is strong, the index is uncertain too, even at long wavelengths. In a magnet one shift for all transitions is crude, and those within an ion's own shell, which colour many such crystals, are missing. r²SCAN misplaces the f levels of Eu, so the transitions from or to them are unreliable.", "The remaining notes are on the crystal's structure and ground state.", "Its Eu has a moment of about 6 μB, which marks it as trivalent, or nearly so. The real trivalent ion has no moment in its ground state, since its orbital moment, which is left out here, cancels its spin. r²SCAN also puts its one empty majority-spin 4f level at or just above the Fermi level, which closes any real gap or makes it far too narrow.", "The magnetic order is undecided, since the lowest states are too close to rank with confidence."]}, "run_times": {"this_property": ["HSE06 single point with band energies (11 atoms, 54 k-points, bands at 9 k-points, spin-polarised): 67 s on 16 vCPUs (Intel Xeon).", "r²SCAN single point with independent-particle optics (11 atoms, 288 k-points, 91 bands, k·p interpolation between the k-points, spin-polarised): 69 s on 16 vCPUs (Intel Xeon).", "r²SCAN single point with independent-particle optics (11 atoms, 288 k-points, 1 k-point for the optics, 32 empty bands, spin-polarised): 85 s on 16 vCPUs (Intel Xeon).", "Together these used 59 vCPU-minutes."]}}